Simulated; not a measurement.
{"formula": "Li4AlIrO6", "space_group": "C2", "property": "electric field gradients and quadrupole couplings", "method": {"name": "r²SCAN", "program": "dft", "known_error": "These runs use the DFT code's usual PAW data, as the ground state did."}, "notes": ["The gradients are for atoms at rest. Vzz is the tensor's principal value of largest size. A coupling is the size of eQVzz/h, for the isotope's tabulated quadrupole moment Q (Stone, IAEA, INDC(NDS)-0833, 2021). A site's number counts its element's sites in the structure's order.", "Spin–orbit coupling is left out, which can move the gradients at and beside Ir. In our tests it moved some heavy elements' by next to nothing, and Bi's in Bi₂Se₃ by over half.", "The gradients are those of the magnetic state, whose order, uneven filling of the orbitals or slight distortion can give a site a gradient or an asymmetry that the structure's symmetry forbids. Where it makes a site's atoms differ, the largest is given. An NQR line leaves out the hyperfine field of that order, which would split it.", "The gradient at Ir depends on how its open d shell is filled, which spin–orbit coupling, left out here, can change. In our tests on four salts of Fe with nearly degenerate d orbitals, the splittings were mostly 1.6 to 3 times too large.", "The remaining notes are on the crystal's structure and ground state.", "Without a U, r²SCAN can turn an insulating oxide or halide with moments into a metal.", "The magnetic orders were compared without spin–orbit coupling, which is strong on Ir, and can change which is lowest.", "r²SCAN can give a metal moments that are too large, or that the real one lacks, and can choose the wrong order."], "caution": "Some of these results are doubtful; see the notes after them.", "values": {"sites": {"Li1": {"Vzz_1e21_V_per_m2": 0.06, "asymmetry": 0.08, "isotope": "7Li", "quadrupole_coupling_size_MHz": 0.057, "highest_NQR_line_MHz": 0.028}, "Li2": {"Vzz_1e21_V_per_m2": 0.06, "asymmetry": 0.86, "isotope": "7Li", "quadrupole_coupling_size_MHz": 0.06, "highest_NQR_line_MHz": 0.034}, "Li3": {"Vzz_1e21_V_per_m2": -0.1, "asymmetry": 0.27, "isotope": "7Li", "quadrupole_coupling_size_MHz": 0.1, "highest_NQR_line_MHz": 0.051}, "Li4": {"Vzz_1e21_V_per_m2": 0.01}, "Al": {"Vzz_1e21_V_per_m2": -0.3, "asymmetry": 0.77, "isotope": "27Al", "quadrupole_coupling_size_MHz": 1.05, "highest_NQR_line_MHz": 0.29}, "Ir": {"Vzz_1e21_V_per_m2": -26.9, "asymmetry": 0.38, "Vzz_axis": "at 59° to its shortest bond (to O)", "isotope": "191Ir", "quadrupole_coupling_size_MHz": 531, "highest_NQR_line_MHz": 272}, "O1": {"Vzz_1e21_V_per_m2": 7.67, "asymmetry": 0.32, "isotope": "17O", "quadrupole_coupling_size_MHz": 4.75, "highest_NQR_line_MHz": 1.4}, "O2": {"Vzz_1e21_V_per_m2": 8.2, "asymmetry": 0.44, "isotope": "17O", "quadrupole_coupling_size_MHz": 5.07, "highest_NQR_line_MHz": 1.47}, "O3": {"Vzz_1e21_V_per_m2": 7.38, "asymmetry": 0.28, "isotope": "17O", "quadrupole_coupling_size_MHz": 4.57, "highest_NQR_line_MHz": 1.35}}}, "structure": {"cell": {"a": 5.012, "b": 8.692, "c": 5.037, "beta": 109.6}, "sites": [["Li", "2a", 0, 0, 0], ["Li", "2a", 0, 0.321, 0], ["Li", "2a", 0, 0.6581, 0], ["Li", "2b", 0, 0.1586, 0.5], ["Al", "2b", 0, 0.4932, 0.5], ["Ir", "2b", 0, 0.8262, 0.5], ["O", "4c", 0.221, 0.6544, 0.7291], ["O", "4c", 0.2385, 0.4847, 0.275], ["O", "4c", 0.2473, 0.3394, 0.7246]], "relaxed_in": "r²SCAN", "starting_structure": "a calculated one from the Open Quantum Materials Database"}, "ground_state": {"method": "r²SCAN", "program": "dft", "energy_above_hull_meV_per_atom": 18, "magnetic_order": "ferromagnetic", "kind_of_order_is_decided_in_this_method": false}, "notes_on_the_results": {"notes": ["By Löwdin's projections in the DFT code, Ir's d orbitals hold 6.82 electrons, and dxy + dx²−y² − (dxz + dyz)/2 − dz² is −0.41, with z along the axis of Vzz. These counts move charge from anions to cations, so they compare only between sites with like neighbours, and to about 0.03 electron. A positive imbalance makes Vzz more positive, but uneven p orbitals, which aren't counted, often outweigh it.", "The gradient at Ir is less sure than the known error says.", "At Li1, Li2, Li3, Li4, Al, O1, O2 and O3, a coarser mesh of k-points may change the gradient by up to a quarter, or by 0.04 × 10²¹ V/m² where it is small.", "At Li4 the asymmetry comes out as 0.68, and 7Li's coupling and highest NQR line as 0.013 and 0.007 MHz. Only Vzz is given as a value, and it shows only that the gradient is near zero, since in a metal so small a one may be mostly the k-mesh's noise.", "Where the asymmetry is near 1, Vzz's sign and axis say little.", "The remaining notes are on the crystal's structure and ground state.", "The magnetic order is undecided, since the lowest states are too close to rank with confidence.", "Spin–orbit coupling takes the ground state's density of states at the Fermi level from 0.11 to 0.17 per eV per atom.", "By the formula's charges, its Ir has four 5d electrons, and in an octahedron spin–orbit coupling usually leaves such an ion with no moment (J = 0). So the real crystal may well have no moments on Ir, and no order of them. In our tests K₂OsBr₆ and Ba₂YIrO₆ kept their moments even with the coupling, though both are really non-magnetic (Warzanowski et al., doi:10.1103/PhysRevB.108.125120, 2023; and Hammerath et al., arXiv:1707.06027, 2017)."]}, "run_times": {"this_property": ["r²SCAN single point with electric field gradients (12 atoms, 2,028 k-points, spin-polarised): 2.1 min on 16 vCPUs (Intel Xeon).", "r²SCAN single point with electric field gradients on a coarser k-mesh as a check (12 atoms, 840 k-points, spin-polarised): 2.4 min on 4 vCPUs (Intel Xeon).", "r²SCAN single point (12 atoms, 10×10×10 k-mesh, spin-polarised): 50 s on 16 vCPUs (Intel Xeon).", "Together these used 56 vCPU-minutes."]}}